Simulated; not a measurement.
{"formula": "Cu2InAlSe4", "space_group": "I-4", "property": "refractive index and optical absorption", "method": {"name": "r²SCAN by independent particles, moved to HSE06's gap, without excitons, local fields, phonons or spin–orbit coupling", "program": "dft", "known_error": "In our tests on 54 crystals with direct gaps over 1.2 eV, it missed the refractive index measured below the gap by 3% on average, while Abbe numbers were about a quarter too high, and absorption near the edge was often only half the measured."}, "notes": ["The onsets share the error of HSE06's gap. In our tests on 80 compounds of Cu or Ag, HSE06 missed the measured gap by 0.35 eV on average, and was usually too narrow.", "The remaining notes are on the crystal's structure and ground state.", "r²SCAN puts Cu's and Ag's filled d levels too high, so such a compound's gap is typically 0.6 to 1.1 eV too narrow, and can close."], "caution": "Some of these results are doubtful; see the notes after them.", "values": {"refractive_index_at_long_wavelengths": 2.72, "electronic_permittivity": 7.41, "refractive_index_at_589_nm": 3.0, "refractive_index_at_589_nm_by_polarisation": {"across c": 3.01, "along c": 2.97}, "birefringence_at_long_wavelengths": 0.023, "birefringence_at_589_nm": 0.036, "abbe_number": null, "onset_of_direct_absorption_at_1_per_μm_eV": 1.5, "onset_above_band_gap_eV": 0.03, "onset_of_direct_absorption_at_10_per_μm_eV": 2.57, "direct_absorption_at_589_nm_per_μm": 5.7, "efficiency_of_an_ideal_solar_cell_0.5_μm_thick_by_direct_absorption_percent": 30.9}, "structure": {"cell": {"a": 5.697, "c": 11.362}, "sites": [["Cu", "2a", 0, 0, 0], ["Cu", "2c", 0, 0.5, 0.25], ["In", "2b", 0, 0, 0.5], ["Al", "2d", 0, 0.5, 0.75], ["Se", "8g", 0.2337, 0.2369, 0.8681]], "relaxed_in": "r²SCAN", "starting_structure": "a calculated one from the Materials Project"}, "ground_state": {"method": "r²SCAN", "program": "dft", "energy_above_hull_meV_per_atom": 4, "magnetic_order": "none"}, "notes_on_the_results": {"notes": ["Every transition is moved up by 0.78 eV, which makes the least direct gap 1.47 eV, as in HSE06. That is also its band gap.", "The transition across r²SCAN's least direct gap, at Γ, is allowed: its Kane energy 2|p|²/m is 5.4 eV, as a mean over polarisations (5.7 across c and 4.7 along c). That is summed over the 3 transitions within about 0.03 eV of the lowest.", "The polarisations' onsets lie close together: their spread, from where one reaches 1 per μm to where all do, is 0.02 eV.", "Up to 8 eV, the mean ε₂, smoothed, has peaks of 6.5 at 2.9 eV, 9.2 at 5.8 eV and 9.8 at 7.4 eV.", "Light of 589 nm lies above the direct gap, so the index there is the real part of a complex one, which we haven't tested and which can change fast with the wavelength. The mean index rises by 0.2174 from 656 to 486 nm, for an Abbe number of 9.2, which doesn't count, since the crystal absorbs at or near those wavelengths.", "Sunlight (AM1.5G) offers 30.0 mA/cm² above the band gap of 1.47 eV, of which a film 500 nm thick on a mirror, with no reflection at its front, absorbs 28.6. With only the radiative loss of a perfect absorber with that gap, a film's efficiency would be 30.9%. That is as uncertain as the absorption near the edge.", "The shift exceeds the gap that it corrects, so the strength of the absorption near the edge is uncertain."]}, "run_times": {"this_property": ["HSE06 single point (8 atoms, 75 k-points): 24 s on 16 vCPUs (AMD EPYC).", "r²SCAN single point with independent-particle optics, 2 runs (8 atoms, 6×6×6 k-mesh): 23 s (1 k-point for the optics, 13 empty bands) and 2.1 min (35 empty bands) on 4 vCPUs (AMD EPYC).", "Together these used 17 vCPU-minutes."]}}